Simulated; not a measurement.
{"series": "A molecule breaks one of a surface atom's bonds (the etchant: HF; the proton's relay: H₂O; the surface: Si₀.₅Ge₀.₅(100)-(2×1), with one H on each dimer atom; the site: 3; the atom's end groups at first: F; the kind of bond: one to the solid; the earlier steps' gas: HF)", "what_changes": "the number of earlier steps on that atom, and where an atom has unlike bonds the one that breaks", "about": "These values are gathered from the members' own records, and the series may have further members that aren't given here. A pair of members is compared in the methods that have both. The methods disagree on it if two put it in opposite orders, each by more than any stated margin, and it's otherwise too close to tell if one is within that margin. Signs are counted likewise. A percentage is null where the mean size is within the margin. Agreement between methods doesn't show that they're right.", "quantities": [{"quantity": "the barrier from the lowest earlier minimum on the surface to the saddle, in eV", "methods_and_checks": [{"for": ["0, (*Si)₂(*SiH)GeF, bond to *Si (a back bond)", "0, (*Si)₂(*SiH)GeF, bond to *SiH (a dimer bond)", "2, (*Si)GeF₃, bond to *Si (a back bond)"], "about": "Plane-wave PAW DFT on slabs in the DFT code, with no zero-point terms. A learned potential proposed the structures, r²SCAN+rVV10 converged them, and any other method is a single point on those. Where 17 saddles from the same search were set against experiments, mostly for small molecules on silicon and metals, r²SCAN+rVV10's energy from the gas was off by 0.38 eV on average (70% of their mean size), and too low in 16. Against seven measured activation energies of eliminations from silanes, halodisilanes and germanes in the gas, r²SCAN+rVV10 with zero-point terms was off by 0.18 eV on average (8%), and missed our mark on the changes between like reactions (0.28 eV off, or about 100% of their mean size). On those molecules ωB97M-V (7%) and CCSD(T) (5%) met our marks. The highest step of one atom's removal didn't predict the measured activation energies of eight whole etches of Si and SiO₂, and missed our mark. Three of those, all by halogens or their atoms, had a stage for which no path to a stable product was found, and the other five were off by 0.8 eV on average (about 80%). RPBE has no dispersion term, so can put a state that dispersion binds, as it does a large adsorbed molecule, far too high. The methods' agreement is therefore also counted without it."}, {"for": ["1, (*Si)₂GeF₂, bond to *Si (a back bond)"], "about": "Plane-wave PAW DFT on slabs in the DFT code, with no zero-point terms. A learned potential proposed the structures, r²SCAN+rVV10 converged them, and any other method is a single point on those. Where 17 saddles from the same search were set against experiments, mostly for small molecules on silicon and metals, r²SCAN+rVV10's energy from the gas was off by 0.38 eV on average (70% of their mean size), and too low in 16. Against seven measured activation energies of eliminations from silanes, halodisilanes and germanes in the gas, r²SCAN+rVV10 with zero-point terms was off by 0.18 eV on average (8%), and missed our mark on the changes between like reactions (0.28 eV off, or about 100% of their mean size). On those molecules ωB97M-V (7%) and CCSD(T) (5%) met our marks. The highest step of one atom's removal didn't predict the measured activation energies of eight whole etches of Si and SiO₂, and missed our mark. Three of those, all by halogens or their atoms, had a stage for which no path to a stable product was found, and the other five were off by 0.8 eV on average (about 80%). RPBE has no dispersion term, so can put a state that dispersion binds, as it does a large adsorbed molecule, far too high. The methods' agreement is therefore also counted without it. A value “on a cluster” is a hybrid's on the slab, corrected to the named method on a cluster that is cut from it, and so isn't independent of that hybrid's."}], "members": [{"member": "0, (*Si)₂(*SiH)GeF, bond to *Si (a back bond)", "note": "Its own record lists a doubt.", "r²SCAN+rVV10": 1.73, "HSE06-D3(BJ)": 1.97, "rev-vdW-DF2": 1.63, "RPBE": 1.95, "ωB97M-V": 2.09}, {"member": "0, (*Si)₂(*SiH)GeF, bond to *SiH (a dimer bond)", "note": "Its own record lists a doubt.", "r²SCAN+rVV10": 1.51, "HSE06-D3(BJ)": 1.59, "rev-vdW-DF2": 1.47, "RPBE": 1.81, "ωB97M-V": 1.7}, {"member": "1, (*Si)₂GeF₂, bond to *Si (a back bond)", "note": "Its own record lists a doubt.", "r²SCAN+rVV10": 1.83, "CCSD(T) on a cluster": 2.31, "HSE06-D3(BJ)": 2.07, "rev-vdW-DF2": 1.79, "RPBE": 1.97, "ωB97M-V": 2.22}, {"member": "2, (*Si)GeF₃, bond to *Si (a back bond)", "note": "Its own record lists a doubt. Earlier steps left its group in a pit, and the value includes the relief of any strain there.", "r²SCAN+rVV10": 1.94, "HSE06-D3(BJ)": 2.23, "rev-vdW-DF2": 2.02, "RPBE": 2.43, "ωB97M-V": 2.38}], "agreement": {"margin": 0.03, "all methods but RPBE and CCSD(T) on a cluster": {"on_each_member's_sign": {"agree": 4, "disagree": 0}, "on_each_pair's_order": {"agree": 6, "disagree": 0}}, "all methods": {"on_each_member's_sign": {"agree": 4, "disagree": 0}, "on_each_pair's_order": {"agree": 5, "disagree": 0, "too_close_to_tell": 1}}, "HSE06-D3(BJ) against r²SCAN+rVV10": {"on_each_member's_sign": {"agree": 4, "disagree": 0}, "on_each_pair's_order": {"agree": 6, "disagree": 0}, "mean_difference": 0.212, "mean_absolute_difference_as_percent_of_the_mean_size": 12.1, "mean_absolute_difference_in_changes_between_members_as_percent_of_their_mean_size": 45.3}, "rev-vdW-DF2 against r²SCAN+rVV10": {"on_each_member's_sign": {"agree": 4, "disagree": 0}, "on_each_pair's_order": {"agree": 6, "disagree": 0}, "mean_difference": -0.025, "mean_absolute_difference_as_percent_of_the_mean_size": 3.7, "mean_absolute_difference_in_changes_between_members_as_percent_of_their_mean_size": 38.8}, "ωB97M-V against r²SCAN+rVV10": {"on_each_member's_sign": {"agree": 4, "disagree": 0}, "on_each_pair's_order": {"agree": 6, "disagree": 0}, "mean_difference": 0.345, "mean_absolute_difference_as_percent_of_the_mean_size": 19.7, "mean_absolute_difference_in_changes_between_members_as_percent_of_their_mean_size": 56.1}, "RPBE against r²SCAN+rVV10": {"on_each_member's_sign": {"agree": 4, "disagree": 0}, "on_each_pair's_order": {"agree": 5, "disagree": 0, "too_close_to_tell": 1}, "mean_difference": 0.288, "mean_absolute_difference_as_percent_of_the_mean_size": 16.4, "mean_absolute_difference_in_changes_between_members_as_percent_of_their_mean_size": 81.3}}}, {"quantity": "the largest rise on the whole way from the reactants to the products, any desorption included, in eV", "methods_and_checks": [{"for": ["0, (*Si)₂(*SiH)GeF, bond to *Si (a back bond)", "0, (*Si)₂(*SiH)GeF, bond to *SiH (a dimer bond)", "2, (*Si)GeF₃, bond to *Si (a back bond)"], "about": "Plane-wave PAW DFT on slabs in the DFT code, with no zero-point terms. A learned potential proposed the structures, r²SCAN+rVV10 converged them, and any other method is a single point on those. Where 17 saddles from the same search were set against experiments, mostly for small molecules on silicon and metals, r²SCAN+rVV10's energy from the gas was off by 0.38 eV on average (70% of their mean size), and too low in 16. Against seven measured activation energies of eliminations from silanes, halodisilanes and germanes in the gas, r²SCAN+rVV10 with zero-point terms was off by 0.18 eV on average (8%), and missed our mark on the changes between like reactions (0.28 eV off, or about 100% of their mean size). On those molecules ωB97M-V (7%) and CCSD(T) (5%) met our marks. The highest step of one atom's removal didn't predict the measured activation energies of eight whole etches of Si and SiO₂, and missed our mark. Three of those, all by halogens or their atoms, had a stage for which no path to a stable product was found, and the other five were off by 0.8 eV on average (about 80%). RPBE has no dispersion term, so can put a state that dispersion binds, as it does a large adsorbed molecule, far too high. The methods' agreement is therefore also counted without it."}, {"for": ["1, (*Si)₂GeF₂, bond to *Si (a back bond)"], "about": "Plane-wave PAW DFT on slabs in the DFT code, with no zero-point terms. A learned potential proposed the structures, r²SCAN+rVV10 converged them, and any other method is a single point on those. Where 17 saddles from the same search were set against experiments, mostly for small molecules on silicon and metals, r²SCAN+rVV10's energy from the gas was off by 0.38 eV on average (70% of their mean size), and too low in 16. Against seven measured activation energies of eliminations from silanes, halodisilanes and germanes in the gas, r²SCAN+rVV10 with zero-point terms was off by 0.18 eV on average (8%), and missed our mark on the changes between like reactions (0.28 eV off, or about 100% of their mean size). On those molecules ωB97M-V (7%) and CCSD(T) (5%) met our marks. The highest step of one atom's removal didn't predict the measured activation energies of eight whole etches of Si and SiO₂, and missed our mark. Three of those, all by halogens or their atoms, had a stage for which no path to a stable product was found, and the other five were off by 0.8 eV on average (about 80%). RPBE has no dispersion term, so can put a state that dispersion binds, as it does a large adsorbed molecule, far too high. The methods' agreement is therefore also counted without it. A value “on a cluster” is a hybrid's on the slab, corrected to the named method on a cluster that is cut from it, and so isn't independent of that hybrid's."}], "members": [{"member": "0, (*Si)₂(*SiH)GeF, bond to *Si (a back bond)", "note": "Its own record lists a doubt.", "r²SCAN+rVV10": 1.73, "HSE06-D3(BJ)": 1.97, "rev-vdW-DF2": 1.63, "RPBE": 1.95, "ωB97M-V": 2.09}, {"member": "0, (*Si)₂(*SiH)GeF, bond to *SiH (a dimer bond)", "note": "Its own record lists a doubt.", "r²SCAN+rVV10": 1.51, "HSE06-D3(BJ)": 1.59, "rev-vdW-DF2": 1.47, "RPBE": 1.81, "ωB97M-V": 1.7}, {"member": "1, (*Si)₂GeF₂, bond to *Si (a back bond)", "note": "Its own record lists a doubt.", "r²SCAN+rVV10": 1.83, "CCSD(T) on a cluster": 2.31, "HSE06-D3(BJ)": 2.07, "rev-vdW-DF2": 1.79, "RPBE": 1.97, "ωB97M-V": 2.22}, {"member": "2, (*Si)GeF₃, bond to *Si (a back bond)", "note": "Its own record lists a doubt. Earlier steps left its group in a pit, and the value includes the relief of any strain there.", "r²SCAN+rVV10": 1.94, "HSE06-D3(BJ)": 2.23, "rev-vdW-DF2": 2.02, "RPBE": 2.43, "ωB97M-V": 2.38}], "agreement": {"margin": 0.03, "all methods but RPBE and CCSD(T) on a cluster": {"on_each_member's_sign": {"agree": 4, "disagree": 0}, "on_each_pair's_order": {"agree": 6, "disagree": 0}}, "all methods": {"on_each_member's_sign": {"agree": 4, "disagree": 0}, "on_each_pair's_order": {"agree": 5, "disagree": 0, "too_close_to_tell": 1}}, "HSE06-D3(BJ) against r²SCAN+rVV10": {"on_each_member's_sign": {"agree": 4, "disagree": 0}, "on_each_pair's_order": {"agree": 6, "disagree": 0}, "mean_difference": 0.212, "mean_absolute_difference_as_percent_of_the_mean_size": 12.1, "mean_absolute_difference_in_changes_between_members_as_percent_of_their_mean_size": 45.3}, "rev-vdW-DF2 against r²SCAN+rVV10": {"on_each_member's_sign": {"agree": 4, "disagree": 0}, "on_each_pair's_order": {"agree": 6, "disagree": 0}, "mean_difference": -0.025, "mean_absolute_difference_as_percent_of_the_mean_size": 3.7, "mean_absolute_difference_in_changes_between_members_as_percent_of_their_mean_size": 38.8}, "ωB97M-V against r²SCAN+rVV10": {"on_each_member's_sign": {"agree": 4, "disagree": 0}, "on_each_pair's_order": {"agree": 6, "disagree": 0}, "mean_difference": 0.345, "mean_absolute_difference_as_percent_of_the_mean_size": 19.7, "mean_absolute_difference_in_changes_between_members_as_percent_of_their_mean_size": 56.1}, "RPBE against r²SCAN+rVV10": {"on_each_member's_sign": {"agree": 4, "disagree": 0}, "on_each_pair's_order": {"agree": 5, "disagree": 0, "too_close_to_tell": 1}, "mean_difference": 0.288, "mean_absolute_difference_as_percent_of_the_mean_size": 16.4, "mean_absolute_difference_in_changes_between_members_as_percent_of_their_mean_size": 81.3}}}, {"quantity": "the saddle's energy from the gas, in eV", "methods_and_checks": [{"for": ["0, (*Si)₂(*SiH)GeF, bond to *Si (a back bond)", "0, (*Si)₂(*SiH)GeF, bond to *SiH (a dimer bond)", "2, (*Si)GeF₃, bond to *Si (a back bond)"], "about": "Plane-wave PAW DFT on slabs in the DFT code, with no zero-point terms. A learned potential proposed the structures, r²SCAN+rVV10 converged them, and any other method is a single point on those. Where 17 saddles from the same search were set against experiments, mostly for small molecules on silicon and metals, r²SCAN+rVV10's energy from the gas was off by 0.38 eV on average (70% of their mean size), and too low in 16. Against seven measured activation energies of eliminations from silanes, halodisilanes and germanes in the gas, r²SCAN+rVV10 with zero-point terms was off by 0.18 eV on average (8%), and missed our mark on the changes between like reactions (0.28 eV off, or about 100% of their mean size). On those molecules ωB97M-V (7%) and CCSD(T) (5%) met our marks. The highest step of one atom's removal didn't predict the measured activation energies of eight whole etches of Si and SiO₂, and missed our mark. Three of those, all by halogens or their atoms, had a stage for which no path to a stable product was found, and the other five were off by 0.8 eV on average (about 80%). RPBE has no dispersion term, so can put a state that dispersion binds, as it does a large adsorbed molecule, far too high. The methods' agreement is therefore also counted without it."}, {"for": ["1, (*Si)₂GeF₂, bond to *Si (a back bond)"], "about": "Plane-wave PAW DFT on slabs in the DFT code, with no zero-point terms. A learned potential proposed the structures, r²SCAN+rVV10 converged them, and any other method is a single point on those. Where 17 saddles from the same search were set against experiments, mostly for small molecules on silicon and metals, r²SCAN+rVV10's energy from the gas was off by 0.38 eV on average (70% of their mean size), and too low in 16. Against seven measured activation energies of eliminations from silanes, halodisilanes and germanes in the gas, r²SCAN+rVV10 with zero-point terms was off by 0.18 eV on average (8%), and missed our mark on the changes between like reactions (0.28 eV off, or about 100% of their mean size). On those molecules ωB97M-V (7%) and CCSD(T) (5%) met our marks. The highest step of one atom's removal didn't predict the measured activation energies of eight whole etches of Si and SiO₂, and missed our mark. Three of those, all by halogens or their atoms, had a stage for which no path to a stable product was found, and the other five were off by 0.8 eV on average (about 80%). RPBE has no dispersion term, so can put a state that dispersion binds, as it does a large adsorbed molecule, far too high. The methods' agreement is therefore also counted without it. A value “on a cluster” is a hybrid's on the slab, corrected to the named method on a cluster that is cut from it, and so isn't independent of that hybrid's."}], "members": [{"member": "0, (*Si)₂(*SiH)GeF, bond to *Si (a back bond)", "note": "Its own record lists a doubt.", "r²SCAN+rVV10": 0.68, "HSE06-D3(BJ)": 1.03, "rev-vdW-DF2": 0.67, "RPBE": 1.57, "ωB97M-V": 1.09}, {"member": "0, (*Si)₂(*SiH)GeF, bond to *SiH (a dimer bond)", "note": "Its own record lists a doubt.", "r²SCAN+rVV10": 0.52, "HSE06-D3(BJ)": 0.72, "rev-vdW-DF2": 0.57, "RPBE": 1.4, "ωB97M-V": 0.79}, {"member": "1, (*Si)₂GeF₂, bond to *Si (a back bond)", "note": "Its own record lists a doubt.", "r²SCAN+rVV10": 0.79, "CCSD(T) on a cluster": 1.44, "HSE06-D3(BJ)": 1.19, "rev-vdW-DF2": 0.88, "RPBE": 1.7, "ωB97M-V": 1.26}, {"member": "2, (*Si)GeF₃, bond to *Si (a back bond)", "note": "Its own record lists a doubt. Earlier steps left its group in a pit, and the value includes the relief of any strain there.", "r²SCAN+rVV10": 1.04, "HSE06-D3(BJ)": 1.47, "rev-vdW-DF2": 1.2, "RPBE": 2.16, "ωB97M-V": 1.58}], "agreement": {"margin": 0.03, "all methods but RPBE and CCSD(T) on a cluster": {"on_each_member's_sign": {"agree": 4, "disagree": 0}, "on_each_pair's_order": {"agree": 6, "disagree": 0}}, "all methods": {"on_each_member's_sign": {"agree": 4, "disagree": 0}, "on_each_pair's_order": {"agree": 6, "disagree": 0}}, "HSE06-D3(BJ) against r²SCAN+rVV10": {"on_each_member's_sign": {"agree": 4, "disagree": 0}, "on_each_pair's_order": {"agree": 6, "disagree": 0}, "mean_difference": 0.345, "mean_absolute_difference_as_percent_of_the_mean_size": 45.5, "mean_absolute_difference_in_changes_between_members_as_percent_of_their_mean_size": 44.3}, "rev-vdW-DF2 against r²SCAN+rVV10": {"on_each_member's_sign": {"agree": 4, "disagree": 0}, "on_each_pair's_order": {"agree": 6, "disagree": 0}, "mean_difference": 0.0725, "mean_absolute_difference_as_percent_of_the_mean_size": 10.2, "mean_absolute_difference_in_changes_between_members_as_percent_of_their_mean_size": 32.9}, "ωB97M-V against r²SCAN+rVV10": {"on_each_member's_sign": {"agree": 4, "disagree": 0}, "on_each_pair's_order": {"agree": 6, "disagree": 0}, "mean_difference": 0.422, "mean_absolute_difference_as_percent_of_the_mean_size": 55.8, "mean_absolute_difference_in_changes_between_members_as_percent_of_their_mean_size": 52.1}, "RPBE against r²SCAN+rVV10": {"on_each_member's_sign": {"agree": 4, "disagree": 0}, "on_each_pair's_order": {"agree": 6, "disagree": 0}, "mean_difference": 0.95, "mean_absolute_difference_as_percent_of_the_mean_size": 125.4, "mean_absolute_difference_in_changes_between_members_as_percent_of_their_mean_size": 44.3}}}, {"quantity": "the adsorption energy, in eV", "methods_and_checks": [{"for": ["0, (*Si)₂(*SiH)GeF, bond to *Si (a back bond)", "0, (*Si)₂(*SiH)GeF, bond to *SiH (a dimer bond)", "2, (*Si)GeF₃, bond to *Si (a back bond)"], "about": "Plane-wave PAW DFT on slabs in the DFT code, with no zero-point terms. A learned potential proposed the structures, r²SCAN+rVV10 converged them, and any other method is a single point on those. Where 17 saddles from the same search were set against experiments, mostly for small molecules on silicon and metals, r²SCAN+rVV10's energy from the gas was off by 0.38 eV on average (70% of their mean size), and too low in 16. Against seven measured activation energies of eliminations from silanes, halodisilanes and germanes in the gas, r²SCAN+rVV10 with zero-point terms was off by 0.18 eV on average (8%), and missed our mark on the changes between like reactions (0.28 eV off, or about 100% of their mean size). On those molecules ωB97M-V (7%) and CCSD(T) (5%) met our marks. The highest step of one atom's removal didn't predict the measured activation energies of eight whole etches of Si and SiO₂, and missed our mark. Three of those, all by halogens or their atoms, had a stage for which no path to a stable product was found, and the other five were off by 0.8 eV on average (about 80%). RPBE has no dispersion term, so can put a state that dispersion binds, as it does a large adsorbed molecule, far too high. The methods' agreement is therefore also counted without it."}, {"for": ["1, (*Si)₂GeF₂, bond to *Si (a back bond)"], "about": "Plane-wave PAW DFT on slabs in the DFT code, with no zero-point terms. A learned potential proposed the structures, r²SCAN+rVV10 converged them, and any other method is a single point on those. Where 17 saddles from the same search were set against experiments, mostly for small molecules on silicon and metals, r²SCAN+rVV10's energy from the gas was off by 0.38 eV on average (70% of their mean size), and too low in 16. Against seven measured activation energies of eliminations from silanes, halodisilanes and germanes in the gas, r²SCAN+rVV10 with zero-point terms was off by 0.18 eV on average (8%), and missed our mark on the changes between like reactions (0.28 eV off, or about 100% of their mean size). On those molecules ωB97M-V (7%) and CCSD(T) (5%) met our marks. The highest step of one atom's removal didn't predict the measured activation energies of eight whole etches of Si and SiO₂, and missed our mark. Three of those, all by halogens or their atoms, had a stage for which no path to a stable product was found, and the other five were off by 0.8 eV on average (about 80%). RPBE has no dispersion term, so can put a state that dispersion binds, as it does a large adsorbed molecule, far too high. The methods' agreement is therefore also counted without it. A value “on a cluster” is a hybrid's on the slab, corrected to the named method on a cluster that is cut from it, and so isn't independent of that hybrid's."}], "members": [{"member": "0, (*Si)₂(*SiH)GeF, bond to *Si (a back bond)", "note": "Its own record lists a doubt.", "r²SCAN+rVV10": -1.06, "HSE06-D3(BJ)": -0.94, "rev-vdW-DF2": -0.96, "RPBE": -0.38, "ωB97M-V": -1.0}, {"member": "0, (*Si)₂(*SiH)GeF, bond to *SiH (a dimer bond)", "note": "Its own record lists a doubt.", "r²SCAN+rVV10": -0.99, "HSE06-D3(BJ)": -0.87, "rev-vdW-DF2": -0.9, "RPBE": -0.41, "ωB97M-V": -0.92}, {"member": "1, (*Si)₂GeF₂, bond to *Si (a back bond)", "note": "Its own record lists a doubt.", "r²SCAN+rVV10": -1.04, "CCSD(T) on a cluster": -0.87, "HSE06-D3(BJ)": -0.88, "rev-vdW-DF2": -0.91, "RPBE": -0.27, "ωB97M-V": -0.96}, {"member": "2, (*Si)GeF₃, bond to *Si (a back bond)", "note": "Its own record lists a doubt. Earlier steps left its group in a pit, and the value includes the relief of any strain there.", "r²SCAN+rVV10": -0.91, "HSE06-D3(BJ)": -0.75, "rev-vdW-DF2": -0.81, "RPBE": -0.27, "ωB97M-V": -0.8}], "agreement": {"margin": 0.03, "all methods but RPBE and CCSD(T) on a cluster": {"on_each_member's_sign": {"agree": 4, "disagree": 0}, "on_each_pair's_order": {"agree": 4, "disagree": 0, "too_close_to_tell": 2}}, "all methods": {"on_each_member's_sign": {"agree": 4, "disagree": 0}, "on_each_pair's_order": {"agree": 2, "disagree": 1, "too_close_to_tell": 3}}, "HSE06-D3(BJ) against r²SCAN+rVV10": {"on_each_member's_sign": {"agree": 4, "disagree": 0}, "on_each_pair's_order": {"agree": 4, "disagree": 0, "too_close_to_tell": 2}, "mean_difference": 0.14, "mean_absolute_difference_as_percent_of_the_mean_size": 14.0, "mean_absolute_difference_in_changes_between_members_as_percent_of_their_mean_size": 32.0}, "rev-vdW-DF2 against r²SCAN+rVV10": {"on_each_member's_sign": {"agree": 4, "disagree": 0}, "on_each_pair's_order": {"agree": 4, "disagree": 0, "too_close_to_tell": 2}, "mean_difference": 0.105, "mean_absolute_difference_as_percent_of_the_mean_size": 10.5, "mean_absolute_difference_in_changes_between_members_as_percent_of_their_mean_size": 24.0}, "ωB97M-V against r²SCAN+rVV10": {"on_each_member's_sign": {"agree": 4, "disagree": 0}, "on_each_pair's_order": {"agree": 5, "disagree": 0, "too_close_to_tell": 1}, "mean_difference": 0.08, "mean_absolute_difference_as_percent_of_the_mean_size": 8.0, "mean_absolute_difference_in_changes_between_members_as_percent_of_their_mean_size": 32.0}, "RPBE against r²SCAN+rVV10": {"on_each_member's_sign": {"agree": 4, "disagree": 0}, "on_each_pair's_order": {"agree": 2, "disagree": 1, "too_close_to_tell": 3}, "mean_difference": 0.667, "mean_absolute_difference_as_percent_of_the_mean_size": 66.8, "mean_absolute_difference_in_changes_between_members_as_percent_of_their_mean_size": 122.0}}}, {"quantity": "the reaction energy, in eV", "methods_and_checks": [{"for": ["0, (*Si)₂(*SiH)GeF, bond to *Si (a back bond)", "0, (*Si)₂(*SiH)GeF, bond to *SiH (a dimer bond)", "2, (*Si)GeF₃, bond to *Si (a back bond)"], "about": "Plane-wave PAW DFT on slabs in the DFT code, with no zero-point terms. A learned potential proposed the structures, r²SCAN+rVV10 converged them, and any other method is a single point on those. Where 17 saddles from the same search were set against experiments, mostly for small molecules on silicon and metals, r²SCAN+rVV10's energy from the gas was off by 0.38 eV on average (70% of their mean size), and too low in 16. Against seven measured activation energies of eliminations from silanes, halodisilanes and germanes in the gas, r²SCAN+rVV10 with zero-point terms was off by 0.18 eV on average (8%), and missed our mark on the changes between like reactions (0.28 eV off, or about 100% of their mean size). On those molecules ωB97M-V (7%) and CCSD(T) (5%) met our marks. The highest step of one atom's removal didn't predict the measured activation energies of eight whole etches of Si and SiO₂, and missed our mark. Three of those, all by halogens or their atoms, had a stage for which no path to a stable product was found, and the other five were off by 0.8 eV on average (about 80%). RPBE has no dispersion term, so can put a state that dispersion binds, as it does a large adsorbed molecule, far too high. The methods' agreement is therefore also counted without it."}, {"for": ["1, (*Si)₂GeF₂, bond to *Si (a back bond)"], "about": "Plane-wave PAW DFT on slabs in the DFT code, with no zero-point terms. A learned potential proposed the structures, r²SCAN+rVV10 converged them, and any other method is a single point on those. Where 17 saddles from the same search were set against experiments, mostly for small molecules on silicon and metals, r²SCAN+rVV10's energy from the gas was off by 0.38 eV on average (70% of their mean size), and too low in 16. Against seven measured activation energies of eliminations from silanes, halodisilanes and germanes in the gas, r²SCAN+rVV10 with zero-point terms was off by 0.18 eV on average (8%), and missed our mark on the changes between like reactions (0.28 eV off, or about 100% of their mean size). On those molecules ωB97M-V (7%) and CCSD(T) (5%) met our marks. The highest step of one atom's removal didn't predict the measured activation energies of eight whole etches of Si and SiO₂, and missed our mark. Three of those, all by halogens or their atoms, had a stage for which no path to a stable product was found, and the other five were off by 0.8 eV on average (about 80%). RPBE has no dispersion term, so can put a state that dispersion binds, as it does a large adsorbed molecule, far too high. The methods' agreement is therefore also counted without it. A value “on a cluster” is a hybrid's on the slab, corrected to the named method on a cluster that is cut from it, and so isn't independent of that hybrid's."}], "members": [{"member": "0, (*Si)₂(*SiH)GeF, bond to *Si (a back bond)", "note": "Its own record lists a doubt.", "r²SCAN+rVV10": -0.15, "HSE06-D3(BJ)": 0.09, "rev-vdW-DF2": -0.06, "RPBE": 0.29, "ωB97M-V": -0.12}, {"member": "0, (*Si)₂(*SiH)GeF, bond to *SiH (a dimer bond)", "note": "Its own record lists a doubt.", "r²SCAN+rVV10": -0.77, "HSE06-D3(BJ)": -0.57, "rev-vdW-DF2": -0.64, "RPBE": -0.23, "ωB97M-V": -0.8}, {"member": "1, (*Si)₂GeF₂, bond to *Si (a back bond)", "note": "Its own record lists a doubt. It's to the lowest product found, which is at another bond or site than the path. The path's own is -0.04 eV in r²SCAN+rVV10.", "r²SCAN+rVV10": -0.34, "CCSD(T) on a cluster": -0.27, "HSE06-D3(BJ)": -0.13, "rev-vdW-DF2": -0.21, "RPBE": 0.1, "ωB97M-V": -0.34}, {"member": "2, (*Si)GeF₃, bond to *Si (a back bond)", "note": "Its own record lists a doubt. Earlier steps left its group in a pit, and the value includes the relief of any strain there.", "r²SCAN+rVV10": 0.25, "HSE06-D3(BJ)": 0.39, "rev-vdW-DF2": 0.36, "RPBE": -0.22, "ωB97M-V": 0.28}], "agreement": {"margin": 0.03, "all methods but RPBE and CCSD(T) on a cluster": {"on_each_member's_sign": {"agree": 3, "disagree": 1}, "on_each_pair's_order": {"agree": 6, "disagree": 0}}, "all methods": {"on_each_member's_sign": {"agree": 1, "disagree": 3}, "on_each_pair's_order": {"agree": 3, "disagree": 2, "too_close_to_tell": 1}}, "HSE06-D3(BJ) against r²SCAN+rVV10": {"on_each_member's_sign": {"agree": 3, "disagree": 1}, "on_each_pair's_order": {"agree": 6, "disagree": 0}, "mean_difference": 0.198, "mean_absolute_difference_as_percent_of_the_mean_size": 52.3, "mean_absolute_difference_in_changes_between_members_as_percent_of_their_mean_size": 9.5}, "rev-vdW-DF2 against r²SCAN+rVV10": {"on_each_member's_sign": {"agree": 4, "disagree": 0}, "on_each_pair's_order": {"agree": 6, "disagree": 0}, "mean_difference": 0.115, "mean_absolute_difference_as_percent_of_the_mean_size": 30.5, "mean_absolute_difference_in_changes_between_members_as_percent_of_their_mean_size": 4.3}, "ωB97M-V against r²SCAN+rVV10": {"on_each_member's_sign": {"agree": 4, "disagree": 0}, "on_each_pair's_order": {"agree": 6, "disagree": 0}, "mean_difference": 0.0075, "mean_absolute_difference_as_percent_of_the_mean_size": 6.0, "mean_absolute_difference_in_changes_between_members_as_percent_of_their_mean_size": 6.5}, "RPBE against r²SCAN+rVV10": {"on_each_member's_sign": {"agree": 1, "disagree": 3}, "on_each_pair's_order": {"agree": 3, "disagree": 2, "too_close_to_tell": 1}, "mean_difference": 0.238, "mean_absolute_difference_as_percent_of_the_mean_size": 125.2, "mean_absolute_difference_in_changes_between_members_as_percent_of_their_mean_size": 93.2}}}]}